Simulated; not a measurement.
{"formula": "K2TaWO6", "space_group": "Fm-3m", "property": "electric field gradients and quadrupole couplings", "method": {"name": "r²SCAN+U (U = 3 eV on W)", "program": "dft", "known_error": "In our tests on 74 crystals, none a known magnet or with a U, 83 quadrupole couplings lay typically 10% from the measured ones, but small ones can be far off, and in four salts with nearly degenerate d orbitals Fe's Mössbauer splittings were mostly 1.6 to 3 times too large."}, "notes": ["The gradients are for atoms at rest. Vzz is the tensor's principal value of largest size. A coupling is the size of eQVzz/h, for the isotope's tabulated quadrupole moment Q (Stone, IAEA, INDC(NDS)-0833, 2021).", "Spin–orbit coupling is left out, which can move the gradients at and beside Ta and W. In our tests it moved some heavy elements' by next to nothing, and Bi's in Bi₂Se₃ by over half.", "The remaining notes are on the crystal's structure and ground state.", "The magnetic orders were compared without spin–orbit coupling, which is strong on W, and can change which is lowest.", "r²SCAN+U can choose the wrong magnetic order, or give one to a crystal that really has none.", "A U can give moments to a compound with one d electron that really has none, as it does the metal SrVO₃, and VO₂, whose ions really pair."], "caution": "Some of these results are doubtful; see the notes after them.", "structure": {"cell": {"a": 7.922}, "sites": [["K", "8c", 0.25, 0.25, 0.25], ["Ta", "4a", 0, 0, 0], ["W", "4b", 0.5, 0.5, 0.5], ["O", "24e", 0.2527, 0, 0]], "relaxed_in": "r²SCAN+U (U = 3 eV on W)", "starting_structure": "a calculated one from the Alexandria database"}, "values": {"sites": {"K": {"Vzz_1e21_V_per_m2": null}, "Ta": {"Vzz_1e21_V_per_m2": null}, "W": {"Vzz_1e21_V_per_m2": null}, "O": {"Vzz_1e21_V_per_m2": 3.37, "asymmetry": 0.0, "Vzz_axis": "along ⟨100⟩ (along its bonds to Ta and W)", "isotope": "17O", "quadrupole_coupling_size_MHz": 2.08, "highest_NQR_line_MHz": 0.625}}}, "ground_state": {"method": "r²SCAN+U", "program": "dft", "energy_above_hull_meV_per_atom": 21, "magnetic_order": "antiferromagnetic", "kind_of_order_is_decided_in_this_method": false}, "notes_on_the_results": {"notes": ["In 10²¹ V/m², Vzz comes out as +0.06 (asymmetry 0.00) at K, +0.05 (asymmetry 0.00) at Ta and −4.35 (asymmetry 0.00) at W. That isn't given as a value, since it changes much with the k-points.", "At O, a coarser mesh of k-points changes the gradient by 6%.", "Among the atoms of O, Vzz lies along 5 different directions.", "By Löwdin's projections, O's p orbital along the axis of Vzz holds 1.61 electrons, and the two across it 1.71 each on average. These counts move charge from anions to cations, so they compare only between sites with like neighbours, and to about 0.03 electron. In our tests an imbalance of under 0.2 electron followed the gradient poorly.", "The gradients are those of the magnetic state, whose order, uneven filling of the orbitals or slight distortion can give a site a gradient or an asymmetry that the structure's symmetry forbids. Where it makes a site's atoms differ, the largest is given. Vzz runs from +2.94 to +3.37 at O and from −0.02 to +0.06 at K. An NQR line leaves out the hyperfine field of that order, which would split it.", "The remaining notes are on the crystal's structure and ground state.", "The lowest calculated mixture of competing phases rests on the fitted energy of W, with which that metal's compounds are usually off by 0.1 eV for each of its atoms, and seldom by over 0.3. Alloys and other metal-rich compounds of W are left out in r²SCAN+U, and one of them might lower the mixture.", "The magnetic order is undecided, since the lowest states are too close to rank with confidence.", "The electrons with a U may settle in several states, and this is the lowest that a search found in this cell.", "The crystal comes out as a metal with its U, which suits insulators: a U favours moments, and an order of charges or orbitals that would open a gap can be missed."]}, "run_times": {"this_property": ["r²SCAN+U single point with electric field gradients, 2 runs (40 atoms, spin-polarised): 44 s (128 k-points) and 1.9 min (196 k-points) on 16 vCPUs (Intel Xeon).", "r²SCAN+U single point (40 atoms, 256 k-points, spin-polarised): 5.5 min on 16 vCPUs (Intel Xeon).", "Together these used 2.2 vCPU-hours."]}}